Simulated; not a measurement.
{"formula": "YAu4", "space_group": "I4/m", "property": "Mössbauer parameters", "of": {"nucleus": "197Au"}, "method": {"name": "r²SCAN", "program": "dft", "known_error": "Those of linear gold(I) were 11 to 38% too small, and those of square-planar gold(III) up to 1.9 mm/s off, most of all where the measured one is near zero."}, "notes": ["Spin–orbit coupling is left out, which can move the gradients at and beside Au. In our tests it moved some heavy elements' by next to nothing, and Bi's in Bi₂Se₃ by over half."], "structure": {"cell": {"a": 6.742, "c": 4.212}, "sites": [["Y", "2a", 0, 0, 0], ["Au", "8h", 0.1981, 0.4025, 0]], "relaxed_in": "r²SCAN", "starting_structure": "a calculated one from the Open Quantum Materials Database"}, "values": {"sites": {"Au": {"isomer_shift_mm_per_s": null, "quadrupole_splitting_mm_per_s": -0.91, "Vzz_1e21_V_per_m2": -8.18, "asymmetry": 0.53, "Vzz_axis": "at right angles to c"}}}, "ground_state": {"method": "r²SCAN", "program": "dft", "energy_above_hull_meV_per_atom": 0, "magnetic_order": "none"}, "notes_on_the_results": {"notes": ["The parameters are for atoms at rest. Velocities are for the γ ray of 77.3 keV. The splitting has the sign of eQVzz, for the ground level's tabulated quadrupole moment Q of +547 mb (Stone, IAEA, INDC(NDS)-0833, 2021).", "At Au the isomer shift comes out as +2.16 mm/s.", "By Löwdin's projections in the DFT code, Au's d orbitals hold 9.69 electrons, and dxy + dx²−y² − (dxz + dyz)/2 − dz² is −0.02, with z along the axis of Vzz. These counts move charge from anions to cations, so they compare only between sites with like neighbours, and to about 0.03 electron. A positive imbalance makes Vzz more positive, but uneven p orbitals, which aren't counted, often outweigh it.", "The isomer shift is against a source in Pt, from the density at the nucleus by a straight line that is fitted to the measured shifts of 12 sites. It misses those by nearly a fifth of their range, so the shift isn't given as a value."]}, "run_times": {"this_property": ["r²SCAN single point with electric field gradients (5 atoms, 4,320 k-points): 94 s on 4 vCPUs (Intel Xeon).", "r²SCAN single point with electric field gradients on a coarser k-mesh as a check (5 atoms, 2,048 k-points): 44 s on 4 vCPUs (Intel Xeon).", "r²SCAN single point (5 atoms, 1,215 k-points): 25 s on 4 vCPUs (AMD EPYC).", "Together these used 11 vCPU-minutes."]}}